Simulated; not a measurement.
{"formula": "LaS2", "space_group": "Pnma", "property": "point defect", "of": {"defect": "N on S's site", "site": ["S", "4c", 0.0995, 0.25, 0.6591]}, "method": {"name": "r²SCAN supercell at one k-point, searched from several starting structures in PBEsol, corrected for its size, and set against HSE06's band edges", "program": "VASP 6.6.1, with our DFT code for the band edges and the permittivity, and pydefect 0.10.1 for the correction", "known_error": "Twenty-four acceptors' levels were 0.26 eV from measured ones on average, and mostly too deep; formation energies were 0.5 eV off for Schottky and Frenkel pairs, nearly all in halides, and a like calculation of neutral oxygen vacancies was 0.8 eV off."}, "notes": ["N₂ is taken as no richer than at 1000 K and 1 bar, and all else is at 0 K."], "caution": "Some of these results are doubtful; see the notes after them.", "structure": {"cell": {"a": 8.185, "b": 16.42, "c": 4.165}, "sites": [["La", "8d", 0.1301, 0.1116, 0.2161], ["S", "4c", 0.0995, 0.25, 0.6591], ["S", "4c", 0.3939, 0.25, 0.1432], ["S", "8d", 0.1255, 0.5672, 0.2378]], "relaxed_in": "r²SCAN", "starting_structure": "a calculated one from the Materials Project"}, "values": {"host_band_gap_eV": 1.3, "stable_charges": [1, 0, -1], "transition_levels": [{"charges": "+1/0", "above_valence_band_eV": 0.13, "below_conduction_band_eV": 1.17}, {"charges": "0/-1", "above_valence_band_eV": 1.04, "below_conduction_band_eV": 0.26}], "formation_energy_with_fermi_level_at_valence_band_top_eV": {"+1": 2.87, "0": 3.0, "-1": 4.04}, "formation_energy_with_fermi_level_in_mid_gap_eV": 3.0, "growth_for_these_energies": {"favours_the_defect": "most", "chemical_potentials_from_elements_at_0_K_eV": {"N": -1.03, "S": -0.3}, "in_equilibrium_with": ["N₂ gas at 1000 K and 1 bar", "solid La₁₀S₁₉ from the Materials Project"]}, "unpaired_electrons": {"+1": 0, "0": 1, "-1": 0}, "capture_of_a_carrier": {"charge_before": -1, "captures": "hole", "zero_phonon_line_eV": 1.04, "relaxation_energy_eV": 0.48, "mean_phonon_energy_meV": 37, "huang_rhys_factor": 12.8, "classical_barrier_to_nonradiative_capture_eV": 0.17, "emission_peak_if_radiative_eV": 0.57, "emission_width_at_300_K_eV": 0.4}}, "ground_state": {"method": "r²SCAN", "program": "our DFT code", "energy_above_hull_meV_per_atom": 0, "magnetic_order": "none"}, "notes_on_the_results": {"notes": ["Charges from +1 to −1 were calculated, in a supercell of 96 atoms whose images lie 11.7 Å apart. There, at one mean-value k-point, away from Γ, VASP relaxed 13 defect structures with PBEsol, and then, with r²SCAN, the best at each charge that the defect held. A relaxation stops, often at its first step in the second functional, once it is predicted to gain under 4 meV more in the first or 8 meV in the second, and that gain is counted. One that runs out of steps may have up to 50 meV left. The size correction (after Kumagai and Oba) uses a static permittivity of 16.3 to 19.6 by axis. Of three sites it is on the one that is lowest at a charge of −1, by 0.42 and 0.74 eV in PBEsol. Its other charges were started only there, and on another site its levels may differ.", "Aligned by the mean electrostatic potential, HSE06's valence-band top lies 0.34 eV below r²SCAN's, and its conduction-band bottom 0.03 eV above r²SCAN's, whose gap is 0.93 eV with the supercell's settings. Unless it is said below, a deep level stays put while those edges move, so its depth changes by that edge's shift.", "At a charge of −1, it has 1 S at 1.69 Å, where S had 1 S at 2.10 Å, and lies 0.6 Å off the site. At a charge of 0, with one unpaired electron and 82% of the atoms' spin on one N and one S, it has 1 S at 1.63 Å, where S had 1 S at 2.10 Å, and lies 0.7 Å off the site. At a charge of +1, it has 1 S at 1.58 Å, where S had 1 S at 2.10 Å, and lies 0.7 Å off the site.", "At a charge of −1 the defect can capture a hole from the valence-band top, which frees 1.04 eV. The atoms then move, by 3.1 amu^½ Å in mass-weighted distance, and give 0.48 eV to phonons, so the emission peaks at 0.57 eV. Of that relaxation, 0.11 eV is the correction for the cell's size, mostly for the ions' polarisation beyond it. The motion and its forces are only those within the cell. By the forces that set off that motion, the phonons' mean energy is 37 meV, and so the Huang–Rhys factor is 13. That makes the band 0.31 eV wide at half its height in the cold, and 0.40 eV at 300 K. The two states' parabolas cross 0.17 eV up, which is the classical barrier to capture without light. Any error in HSE06's gap passes into these energies. Stiff modes rule the phonons' mean energy, so the Huang–Rhys factor is a lower bound. In our tests in GaN, this method's emission peaks were 0.15 to 0.9 eV too low.", "Much of the conduction-band bottom lies on La, whose 4f levels r²SCAN misplaces, so the defect's levels are less sure than usual. Not every starting structure settled in the search for a distortion that traps a hole at a charge of −1, so a lower state at a charge of 0 may have been missed.", "The level (+1/0) lies inside r²SCAN's own valence band, and would leave the gap if it moved with that edge to HSE06's. Only the nearest neighbours are listed, so longer bonds may be left out.", "The remaining notes are on the crystal's structure and ground state.", "The crystal's relaxation began in space group Pna2_1 with 24 atoms in the primitive cell, and ended within 0.03 Å of the higher symmetry of space group Pnma.", "At its size, the gap in r²SCAN is typically 20 to 40% too narrow, by our tests, and can be under half the real one."]}, "run_times": {"this_property": ["Our DFT code, r²SCAN single point (24 atoms, 16 k-points): 20 s on 4 vCPUs (AMD EPYC).", "Our DFT code, HSE06 single point with band energies (24 atoms, 30 k-points, bands at 1 k-point): 3.4 min on 32 vCPUs (AMD EPYC).", "Our DFT code, r²SCAN single point with band energies (24 atoms, 32 k-points, bands at 4 k-points): 36 s on 4 vCPUs (AMD EPYC).", "Our DFT code, r²SCAN DFPT Γ-point phonons, permittivity and Born charges with their ground state (24 atoms, 40 k-points, further k-points of its own for the field's response): 2.6 min on 16 vCPUs (AMD EPYC).", "pydefect, finite-size charge corrections, 28 runs: 1 to 4 s each on 4 vCPUs (AMD EPYC), summing to 72 s.", "Its runs, timed or not, include those on the perfect crystal, and any on an element, but not those behind its hull of competing phases."]}}